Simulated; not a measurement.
{"formula": "SrTiO3", "space_group": "Pm-3m", "property": "a dopant's or impurity's charge states, levels and formation energy", "of": {"defect": "Cu on Ti's site"}, "series": ["Guests on Ti's site in SrTiO3 (Pm-3m)", "Cu on Ti's site in different crystals"], "results": {"r²SCAN": {"method": {"name": "r²SCAN supercell at one k-point, searched from several starting structures in PBEsol, with more supplied afterwards, corrected for its size, and set against HSE06's band edges, with the energies of the states that are stable or nearly so from a larger supercell of 130 atoms", "program": "VASP 6.6.1 for the supercells and the alignment of the band edges, and our DFT code for the host's permittivities, gap in HSE06 and competing phases, with our own scripts for the search, the relaxations and the size correction", "known_error": "As it's run here, against 45 measured levels of 3d metals on a site (19 in Si or Ge), this method was 0.21 eV off on average, or 17% of the gap (101% at worst), and mostly too high, where guessing mid-gap is 24% off. Any that it didn't find in the gap (8) count as at its edge. That missed our pass mark, since it often mistook the change from one guest to another. As it's run here, 30 levels of 3d metals were 0.19 eV from measured ones on average, or 22% of their mean depth, and mostly too high. Any that it didn't find in the gap (1) count as at its edge. The tests of the method as it's run here weren't blind: the calculation, and our rules for which values count, were refined after results on those cases had been seen, though nothing was fitted to them. With earlier builds and no larger supercell, a blind test passed our mark on 28 levels of Ti to Cu, nearly all in tetrahedral semiconductors, whose depths were 0.18 eV from measured ones on average (21% of the mean depth), though both in gaps of over 3.5 eV were 0.8 eV too high. Formation energies were checked only for 8 interstitial 3d metals in Si, and were 0.43 eV (16%) from measured ones on average, and mostly too low.", "formation_energies": "They are VASP's, all raised by 0.02 eV, which is our DFT code's difference from it on single points at a charge of −1, each with its own elements. That is because VASP's PAW files here are lighter."}, "values": {"host_band_gap_in_HSE06_eV": 3.33, "stable_charges": [-1, -2, -3], "further_charges_may_be_stable": true, "transition_levels": [{"charges": "-1/-2", "above_valence_band_eV": 1.81, "below_conduction_band_eV": 1.52}, {"charges": "-2/-3", "above_valence_band_eV": 3.02, "below_conduction_band_eV": 0.31}], "formation_energy_with_fermi_level_at_valence_band_top_eV": {"-1": 2.28, "-2": 4.09, "-3": 7.11}, "formation_energy_with_fermi_level_in_mid_gap_eV": 0.62, "growth_for_these_energies": {"favours_the_defect": "most", "chemical_potentials_from_elements_at_0_K_eV": {"Cu": -0.47, "Ti": -8.87}, "in_equilibrium_with": ["O₂ gas at 1000 K and 1 bar", "solid CuO from the Materials Project", "solid Sr₄Ti₃O₁₀ from the Materials Project"]}, "unpaired_electrons": {"-1": 2, "-2": 1, "-3": 0}}, "bader_charges": {"method": "Bader's partition of r²SCAN's density in our DFT code, on VASP's structures and spins, in units of e. They are usually much smaller than formal charges.", "by_the_cell's_charge": {"+1": {"guest": 1.56, "atom_that_it_replaces": 2.34, "nearest_neighbours": [{"element": "O", "count": 6, "mean_charge": -1.16, "in_the_perfect_crystal": -1.32}]}, "−1": {"guest": 1.49, "atom_that_it_replaces": 2.34, "nearest_neighbours": [{"element": "O", "count": 6, "mean_charge": -1.27, "in_the_perfect_crystal": -1.32}]}, "−2": {"guest": 1.27, "atom_that_it_replaces": 2.34, "nearest_neighbours": [{"element": "O", "count": 6, "mean_charge": -1.29, "in_the_perfect_crystal": -1.32}]}, "−3": {"guest": 0.94, "atom_that_it_replaces": 2.34, "nearest_neighbours": [{"element": "O", "count": 6, "mean_charge": -1.29, "in_the_perfect_crystal": -1.32}]}}}, "second_code": {"method": "Our DFT code repeated the stable states in r²SCAN as single points on VASP's structures and spins, with its own PAW files and its own energies of the elements. It then searched each for a lower electronic state, with the spin free and the atoms held. The structures, the band edges, any change in a larger supercell and any hydrogen-like estimate are taken from the first calculation, so those aren't checked.", "levels_above_valence_band": {"(−1/−2)": {"VASP_eV": 1.81, "dft_eV": 1.82, "difference_as_percent_of_the_gap": 0.4}, "(−2/−3)": {"VASP_eV": 3.02, "dft_eV": 3.02, "difference_as_percent_of_the_gap": 0.1}}, "formation_energy_from_the_elements_in_mid_gap": {"VASP_eV": 9.0, "dft_eV": 9.02, "difference_as_percent": 0.2}, "search_by_charge": {"+1": "It found no state more than 0.05 eV lower.", "−1": "It found no state more than 0.05 eV lower.", "−2": "It found no state more than 0.05 eV lower.", "−3": "It found no state more than 0.05 eV lower."}}, "g0w0": {"method": "Our DFT code ran G₀W₀ from r²SCAN, without spin–orbit coupling, on the host's own cell, with a k-mesh of 4×4×4, and on the defect's closed shells, with the supercell's 60 sites and one k-point. A closed shell's quasiparticle gives the level with the atoms held, and our own code corrects that for the cell's size, taking its charge as a point. VASP's energy of the relaxation that follows is added where an electron leaves, and subtracted where one arrives. A level that takes several electrons at once is the mean of its steps. These levels weren't converged in the cell's size or checked against measurements, and a d or f level can depend strongly on the functional from which G₀W₀ starts.", "host's_gap_eV": 3.41, "levels": {"(−2/−3)": {"r²SCAN's_level_as_percent_of_HSE06's_gap": 91, "doubt": "Our DFT code warned of this quasiparticle, or it mixes several of r²SCAN's orbitals.", "G₀W₀'s_level_above_its_valence_band_eV": 3.61, "as_percent_of_its_gap": 106, "steps": [{"from_charge": -3, "to_charge": -2, "G₀W₀'s_level_with_the_atoms_held_eV": 2.87, "r²SCAN's_relaxation_energy_eV": 0.67, "change_in_a_larger_supercell_eV": 0.08}]}}}}, "HSE06": {"method": {"name": "HSE06 supercell at one k-point, with the atoms relaxed from where r²SCAN left them after a search in PBEsol, and also from where the other hybrid did, and from the structures that were supplied afterwards, and corrected for its size, with r²SCAN's changes of energy in a larger supercell of 130 atoms", "program": "Our DFT code, after the semilocal runs in VASP 6.6.1, with our own scripts for the search, the relaxations and the size correction", "known_error": "As it's run here, against 45 measured levels of 3d metals on a site (19 in Si or Ge), this method was 0.18 eV off on average, or 16% of the gap (101% at worst), where guessing mid-gap is 24% off. Any that it didn't find in the gap (7) count as at its edge. That missed our pass mark, since it often mistook the change from one guest to another. As it's run here, 30 levels of 3d metals were 0.18 eV from measured ones on average, or 21% of their mean depth. Any that it didn't find in the gap (5) count as at its edge. The tests of the method as it's run here weren't blind: the calculation, and our rules for which values count, were refined after results on those cases had been seen, though nothing was fitted to them."}, "values": {"host_band_gap_eV": 3.33, "stable_charges": null, "transition_levels": [{"charges": "+1/-1", "above_valence_band_eV": null, "below_conduction_band_eV": null}, {"charges": "-1/-2", "above_valence_band_eV": 1.16, "below_conduction_band_eV": 2.17}, {"charges": "-2/-3", "above_valence_band_eV": 3.23, "below_conduction_band_eV": 0.11}], "capture_of_a_carrier": {"charge_before": -1, "captures": "electron", "zero_phonon_line_eV": 2.17, "relaxation_energy_eV": 0.98, "mean_phonon_energy_meV": 85, "huang_rhys_factor": 11.5, "classical_barrier_to_nonradiative_capture_eV": 0.36, "emission_peak_if_radiative_eV": 1.19, "emission_width_at_300_K_eV": 0.71}}}, "DD-RSH-CAM": {"method": {"name": "DD-RSH-CAM supercell at one k-point, with the atoms relaxed from where r²SCAN left them after a search in PBEsol, and also from where the other hybrid did, and from the structures that were supplied afterwards, and corrected for its size, with r²SCAN's changes of energy in a larger supercell of 130 atoms", "program": "Our DFT code, after the semilocal runs in VASP 6.6.1, with our own scripts for the search, the relaxations and the size correction", "known_error": "As it's run here, against 42 measured levels of 3d metals on a site (19 in Si or Ge), this method was 0.23 eV off on average, or 19% of the gap (89% at worst), where guessing mid-gap is 24% off. Any that it didn't find in the gap (7) count as at its edge. That missed our pass mark, since it often mistook the change from one guest to another. It gave no value for 3 more. As it's run here, 27 levels of 3d metals were 0.44 eV from measured ones on average, or 51% of their mean depth. We count that as a miss. Any that it didn't find in the gap (7) count as at its edge. It gave no value for 3 more, which may be the harder ones. The tests of the method as it's run here weren't blind: the calculation, and our rules for which values count, were refined after results on those cases had been seen, though nothing was fitted to them."}, "values": {"host_band_gap_eV": 4.27, "stable_charges": null, "transition_levels": [{"charges": "+1/0", "above_valence_band_eV": null, "below_conduction_band_eV": null}, {"charges": "0/-2", "above_valence_band_eV": 1.36, "below_conduction_band_eV": 2.91}]}}}, "formation_energy_from_the_elements_in_mid_gap": {"about": "The guest comes from its element at 0 K, and any atom that it replaces returns to its own, so no compound limits their chemical potentials. The Fermi level is in the middle of HSE06's gap, and each method has its own lowest charge there. The elements have r²SCAN's structures and magnetic orders in each method, but for weak moments and moves worth under 0.05 eV, and any change that r²SCAN found in a larger supercell is added in each, unless the notes on HSE06 say otherwise. Unless it's noted otherwise, the r²SCAN and rev-vdW-DF2 values are VASP's, shifted by our DFT code's difference from it on single points in r²SCAN. The HSE06 value comes from the same code and supercells as its levels, with no dispersion forces. The rev-vdW-DF2 value comes from single points in VASP on r²SCAN's structures and spins, at each charge within 0.5 eV of the lowest in r²SCAN. HSE06's and rev-vdW-DF2's formation energies haven't been checked against measurements.", "r²SCAN": {"program": "VASP, shifted towards our DFT code", "charge": -1, "energy_eV": 9.02}, "HSE06": {"no_value": "It isn't settled in this method."}, "rev-vdW-DF2": {"program": "VASP, shifted towards our DFT code", "charge": -1, "energy_eV": 8.9}, "agreement": {"on_the_sign": "they agree", "spread_eV": 0.12, "spread_as_percent_of_the_mean_size": 1}}, "explaining_quantities": {"about": "These are for the first supercell, and the charges that came out stable, except those whose energy is only an estimate. Each functional relaxes from the last one's structure, and stops once it's predicted to gain under 8 meV more (16 in r²SCAN, after its first step), so distances may be a few hundredths of an Å off its own minimum, or still the last one's. One k-point can split bonds that should be equal, by as much as 6% for a soft centre in a narrow gap, and so a splitting of that size doesn't show a real distortion. A guest's move off its site may be false too. Orbitals are Kohn–Sham ones at the supercell's one k-point, which misses the band edges, and count from that functional's own valence-band top with no correction for the cell's charge, so they aren't transition levels. The nearest atoms needn't all be bonded.", "host_band_edges_on_r²SCAN's_structure_with_the_mean_potentials_aligned": {"r²SCAN": {"valence_band_top_eV": 0.0, "conduction_band_bottom_eV": 2.24}, "HSE06": {"valence_band_top_eV": -0.7, "conduction_band_bottom_eV": 2.63}}, "r²SCAN": {"moments_and_shares": "within VASP's atomic spheres", "nearest_atoms_of_the_replaced_atom_Å": {"O": [1.95, 1.95, 1.95, 1.95, 1.95, 1.95]}, "by_charge": {"+1": {"is_settled": false, "nearest_atoms_Å": {"O": [1.9, 1.9, 1.92, 1.92, 1.92, 1.92]}, "guest_off_its_site_Å": 0.0, "largest_move_of_a_host_atom_Å": 0.09, "the_cell's_moment_μB": 0, "highest_filled_orbital": {"eV": -0.08, "percent_on_the_guest": 0}, "lowest_empty_orbital": {"eV": 0.38, "percent_on_the_guest": 32}}, "-1": {"nearest_atoms_Å": {"O": [1.98, 1.98, 1.98, 1.99, 1.99, 1.99]}, "guest_off_its_site_Å": 0.0, "largest_move_of_a_host_atom_Å": 0.19, "the_cell's_moment_μB": 2, "moment_on_the_guest_μB": 0.98, "highest_filled_orbital": {"eV": -0.27, "percent_on_the_guest": 0}, "lowest_empty_orbital": {"eV": 1.12, "percent_on_the_guest": 52}}, "-2": {"no_atom_moved_in_this_functional": true, "nearest_atoms_Å": {"O": [1.97, 1.97, 2.04, 2.05, 2.11, 2.12]}, "guest_off_its_site_Å": 0.0, "largest_move_of_a_host_atom_Å": 0.31, "the_cell's_moment_μB": 1, "moment_on_the_guest_μB": 0.69, "highest_filled_orbital": {"eV": 1.17, "percent_on_the_guest": 65}, "lowest_empty_orbital": {"eV": 2.01, "percent_on_the_guest": 67}}, "-3": {"nearest_atoms_Å": {"O": [2.01, 2.08, 2.08, 2.08, 2.11, 2.21]}, "guest_off_its_site_Å": 0.08, "largest_move_of_a_host_atom_Å": 0.33, "the_cell's_moment_μB": 0, "highest_filled_orbital": {"eV": 2.32, "percent_on_the_guest": 75}, "lowest_empty_orbital": {"eV": 2.89, "percent_on_the_guest": 2}}}}, "HSE06": {"moments_and_shares": "Hirshfeld's and Voronoi's, in our DFT code", "nearest_atoms_of_the_replaced_atom_Å": {"O": [1.95, 1.95, 1.95, 1.95, 1.95, 1.95]}, "by_charge": {"+1": {"is_settled": false, "nearest_atoms_Å": {"O": [1.86, 1.86, 1.88, 1.9, 2.19, 2.86]}, "guest_off_its_site_Å": 0.05, "largest_move_of_a_host_atom_Å": 1.38, "the_cell's_moment_μB": 0, "highest_filled_orbital": {"eV": -0.21, "percent_on_the_guest": 0}, "lowest_empty_orbital": {"eV": 2.27, "percent_on_the_guest": 44}}, "-1": {"is_settled": false, "nearest_atoms_Å": {"O": [1.99, 1.99, 2.0, 2.0, 2.0, 2.0]}, "guest_off_its_site_Å": 0.0, "largest_move_of_a_host_atom_Å": 0.16, "the_cell's_moment_μB": 2, "moment_on_the_guest_μB": 1.1, "highest_filled_orbital": {"eV": -0.29, "percent_on_the_guest": 0}, "lowest_empty_orbital": {"eV": 2.2, "percent_on_the_guest": 53}}, "-2": {"is_settled": false, "nearest_atoms_Å": {"O": [1.98, 1.98, 2.05, 2.05, 2.12, 2.12]}, "guest_off_its_site_Å": 0.0, "largest_move_of_a_host_atom_Å": 0.28, "the_cell's_moment_μB": 1, "moment_on_the_guest_μB": 0.78, "highest_filled_orbital": {"eV": 0.27, "percent_on_the_guest": 43}, "lowest_empty_orbital": {"eV": 3.9, "percent_on_the_guest": 9}}, "-3": {"is_settled": false, "nearest_atoms_Å": {"O": [2.07, 2.11, 2.12, 2.12, 2.13, 2.22]}, "guest_off_its_site_Å": 0.06, "largest_move_of_a_host_atom_Å": 0.33, "the_cell's_moment_μB": 0, "highest_filled_orbital": {"eV": 2.17, "percent_on_the_guest": 75}, "lowest_empty_orbital": {"eV": 4.05, "percent_on_the_guest": 1}}}}, "DD-RSH-CAM": {"moments_and_shares": "Hirshfeld's and Voronoi's, in our DFT code", "nearest_atoms_of_the_replaced_atom_Å": {"O": [1.95, 1.95, 1.95, 1.95, 1.95, 1.95]}, "by_charge": {"+1": {"is_settled": false, "nearest_atoms_Å": {"O": [1.94, 1.98, 1.99, 2.0, 2.1, 2.91]}, "guest_off_its_site_Å": 0.1, "largest_move_of_a_host_atom_Å": 1.37, "the_cell's_moment_μB": 0, "moment_on_the_guest_μB": 0.86, "highest_filled_orbital": {"eV": -0.31, "percent_on_the_guest": 0}, "lowest_empty_orbital": {"eV": 2.73, "percent_on_the_guest": 1}}, "0": {"is_settled": false, "nearest_atoms_Å": {"O": [1.99, 1.99, 2.0, 2.02, 2.1, 2.91]}, "guest_off_its_site_Å": 0.03, "largest_move_of_a_host_atom_Å": 1.35, "the_cell's_moment_μB": 1, "moment_on_the_guest_μB": 0.87, "highest_filled_orbital": {"eV": -0.32, "percent_on_the_guest": 0}, "lowest_empty_orbital": {"eV": 4.93, "percent_on_the_guest": 0}}, "-2": {"is_settled": false, "nearest_atoms_Å": {"O": [2.0, 2.0, 2.06, 2.07, 2.12, 2.12]}, "guest_off_its_site_Å": 0.0, "largest_move_of_a_host_atom_Å": 0.26, "the_cell's_moment_μB": 1, "moment_on_the_guest_μB": 0.88, "highest_filled_orbital": {"eV": -0.34, "percent_on_the_guest": 6}, "lowest_empty_orbital": {"eV": 4.87, "percent_on_the_guest": 0}}}}}, "structure": {"host": {"relaxed_in": "r²SCAN", "relaxed_by": "our DFT code", "cell": {"a": 3.907}, "sites": [["Sr", "1a", 0, 0, 0], ["Ti", "1b", 0.5, 0.5, 0.5], ["O", "3c", 0, 0.5, 0.5]], "starting_structure": "a measured one from the Crystallography Open Database"}, "defect_in_r²SCAN": {"supercell_vectors_Å": [[3.907, 7.813, 3.907], [3.907, 3.907, -7.813], [-3.907, 7.813, -3.907]], "the_16_nearest_atoms_from_the_guest_by_charge_Å": {"+1, not settled": [["O", 0.06, -1.9, 0.05], ["O", -0.06, 1.9, -0.04], ["O", 0.01, -0.05, -1.91], ["O", -0.01, 0.06, 1.91], ["O", -1.91, -0.06, 0.0], ["O", 1.92, 0.07, 0.0], ["Sr", -1.92, -1.92, -1.92], ["Sr", 1.92, -1.92, -1.91], ["Sr", 1.92, 1.92, -1.92], ["Sr", -1.92, -1.92, 1.92], ["Sr", 1.92, 1.92, 1.92], ["Sr", -1.93, 1.92, 1.92], ["Sr", -1.93, 1.93, -1.92], ["Sr", 1.93, -1.93, 1.93], ["Ti", 3.95, -0.01, 0.0], ["Ti", 0.02, -3.94, 0.02]], "-1": [["O", -1.98, 0.11, -0.06], ["O", 0.07, -0.13, -1.98], ["O", 1.98, -0.11, 0.07], ["O", -0.07, 0.13, 1.98], ["O", -0.11, -1.98, 0.13], ["O", 0.11, 1.98, -0.12], ["Sr", 1.93, 1.93, 1.92], ["Sr", 1.93, 1.93, -1.93], ["Sr", 1.93, -1.94, 1.93], ["Sr", -1.93, -1.93, -1.93], ["Sr", -1.93, 1.93, -1.93], ["Sr", -1.94, 1.93, 1.92], ["Sr", -1.94, -1.94, 1.92], ["Sr", 1.93, -1.94, -1.93], ["Ti", -0.01, -0.01, 3.88], ["Ti", 3.88, -0.01, -0.01]], "-2": [["O", -0.01, -0.12, -1.97], ["O", 0.01, 0.13, 1.97], ["O", 2.03, -0.22, -0.02], ["O", -2.03, 0.23, 0.02], ["O", -0.24, -2.09, 0.13], ["O", 0.24, 2.1, -0.14], ["Sr", -1.92, -1.93, -1.91], ["Sr", 1.92, 1.93, 1.92], ["Sr", 1.92, -1.95, -1.92], ["Sr", -1.93, 1.93, -1.93], ["Sr", -1.92, 1.95, 1.92], ["Sr", 1.93, -1.93, 1.94], ["Sr", 1.95, 1.94, -1.95], ["Sr", -1.95, -1.93, 1.95], ["Ti", 0.01, 0.0, -3.86], ["Ti", -0.01, 0.0, 3.86]], "-3": [["O", -0.17, -2.0, 0.21], ["O", 2.07, -0.04, -0.13], ["O", 0.05, 0.36, 2.05], ["O", -2.06, 0.33, 0.05], ["O", -0.05, -0.1, -2.1], ["O", 0.19, 2.19, -0.24], ["Sr", 1.93, -1.85, 1.88], ["Sr", -1.94, -1.84, 1.92], ["Sr", -1.91, -1.85, -1.95], ["Sr", 1.93, -1.86, -1.95], ["Sr", -1.88, 1.98, -1.92], ["Sr", 1.93, 2.0, 1.89], ["Sr", -1.9, 2.02, 1.9], ["Sr", 1.95, 1.96, -1.95], ["Ti", 0.0, -3.81, -0.03], ["Ti", 0.0, 0.06, 3.85]]}}}, "notes": {"on all the methods": ["The perfect crystal gains by a distortion that a defect or a carrier set off in another calculation, so it is probably unstable at 0 K. These numbers count from the undistorted form, and a state whose cell has taken up that distortion comes out too low.", "Charges from +1 to −3 were calculated, in a supercell of 60 atoms whose images lie 9.6 Å apart. There, at one mean-value k-point, away from Γ, VASP relaxed 66 defect structures with PBEsol, and then, with r²SCAN, the best at each charge that the defect held. A relaxation stops, often at its first step in the second functional, once it is predicted to gain under 4 meV more in the first or 8 meV in the second (16 after its first step), and that gain is counted. One that runs out of steps may have up to 50 meV left. The size correction (after Kumagai and Oba) uses a static permittivity taken as over 200. In our DFT code's perturbation theory with r²SCAN a polar vibration is imaginary, at 91i cm⁻¹, so the crystal has no static permittivity of its own, and that vibration is taken as real and very soft. Of the structures in PBEsol, 36 began from random distortions, at charges of +1, 0, −1, −2 and −3. Where PBEsol left other forms near the best there, the lowest few were relaxed in r²SCAN too. Last, at +1 and 0, ten in PBEsol began with two of the host's O atoms joined. That stage found no clearly lower state that is counted. Since the first supercell's size can decide between close structures, three more of them, at charges of 0, −1 and −3, were relaxed in r²SCAN in a larger one too. Of those, one gave no usable energy. No clearly lower state came of that. After all that, two more structures were supplied, since other runs of ours suggested a lower state or a further stable charge. At +1 and 0 there were two from a separate search of ours for the same defect, in r²SCAN and HSE06, whose moves of the atoms were copied from a wider supercell. Each was relaxed in r²SCAN in the first supercell and, if it was sound there, in the larger one, which decides. At +1 and 0 it gave no clearly lower state that is counted in r²SCAN.", "Only the nearest neighbours are listed, so longer bonds may be left out.", "Every value leaves out spin–orbit coupling, which in r²SCAN narrows the host's gap by 0.02 eV (1%).", "The host was relaxed with its symmetry kept. On a coarser k-mesh that both codes took, VASP's gap with the supercell's PAW files differs from our DFT code's in HSE06 by −0.077 eV (−2.3%), and in DD-RSH-CAM by −0.089 eV (−2.1%). The conduction-band bottom is set by our DFT code's gap, so depths below it from VASP's cells would change by as much against VASP's own.", "DD-RSH-CAM's share of exact exchange comes from the electronic permittivity in r²SCAN, and wasn't made self-consistent. Fitted to the screening in the random-phase approximation on r²SCAN's bands, its inverse range is 1.43 Å⁻¹.", "The search can still miss a lower structure. In 91 settled defects of a random sample, twelve further random starting structures at each charge that they held lowered the least energy at some Fermi level by over 0.1 eV in 11, in r²SCAN's first supercell. The median of those falls was 0.4 eV (17% of the gap), and the largest 1.9 eV. Counting unstable charges too, 27 of 424 states fell by over 0.1 eV. This record's values include no such further random structures.", "To scale any error here, 0.1 eV is 3% of this crystal's gap in HSE06. The tests and other runs of ours that the methods' notes cite mostly used earlier builds of the programs."], "on r²SCAN": ["Aligned by the mean electrostatic potential, HSE06's valence-band top lies 0.70 eV below r²SCAN's, and its conduction-band bottom 0.39 eV above r²SCAN's, whose gap is 2.24 eV with the supercell's settings. Unless it is said below, a deep level stays put while those edges move, so its depth changes by that edge's shift.", "With r²SCAN, VASP also relaxed the states that are stable or nearly so in a larger supercell, of 130 atoms whose images lie 12.4 Å apart, and corrected them likewise. That changed their energies by +0.08 eV at +1, −0.03 eV at 0, −0.06 eV at −1, +0.01 eV at −2 and +0.09 eV at −3. The results include those changes, while the structures and the relaxation that follows a capture are the first cell's. Any other charge takes the change of the nearest one that was repeated. Counting from the valence-band top, the first cell alone gave (+1/−1) at 0.65 eV; (−1/−2) at 1.74 eV; (−2/−3) at 2.94 eV. Not all of that is settled.", "At a charge of −3, it has 6 O at 2.01 to 2.21 Å, where Ti had 6 O at 1.95 Å. At a charge of −2, with one unpaired electron and 67% of the atoms' spin on one Cu, it has 6 O at 1.97 to 2.12 Å, where Ti had 6 O at 1.95 Å. At a charge of −1, with two unpaired electrons and 49% of the atoms' spin on one Cu, it has 6 O at 1.99 Å, where Ti had 6 O at 1.95 Å. At a charge of +1, it has 6 O at 1.91 Å, where Ti had 6 O at 1.95 Å.", "Of that relaxation, 0.25 eV is the correction for the cell's size, mostly for the ions' polarisation beyond it. The motion and its forces are only those within the cell. The two states' parabolas cross 0.43 eV up, which is the classical barrier to capture without light. Any error in HSE06's gap passes into these energies. With the atoms held, the captured hole's level lies near its band as the supercell's own run has that, which needn't be at the edge from which these energies count. So it may be mixed with that band's states, which would weaken the forces, and the phonons' energy, the Huang–Rhys factor and any emission's width aren't settled. This isn't the light of a transition within Cu's own d or f shells, which wasn't calculated. The hole is taken from its band's edge, though by this method it first traps itself in this crystal, by perhaps 0.15 eV, which would lower the zero-phonon line by as much. In our tests of an earlier version of this method in GaN, emission peaks were 0.15 to 0.9 eV too low, or 4 to 26% of its gap.", "Where Cu has a partly filled d or f shell, its levels are less sure, since r²SCAN misplaces such a shell.", "At a charge of +1, but for the move of the valence-band top to HSE06's, holes are bound hardly more deeply than in the perfect crystal, if at all, and may lie on the host. So that charge isn't counted. Whether a charge more positive than −1 is stable isn't known, since that turns on an energy that this method can't give.", "These numbers aren't settled, and are only for information. Counted from the valence-band top, the runs put the level (+1/−1) at 0.59 eV.", "O₂ is taken as no richer than at 1000 K and 1 bar, and all else is at 0 K. With the Fermi level less than 1.28 eV below the conduction-band bottom its energy is below zero, so it would form until it had pushed the Fermi level back.", "The level (−2/−3) lies inside r²SCAN's own conduction band, and would leave the gap if it moved with that edge to HSE06's. In such a compound of Ti, HSE06's gap may be too wide as well as too narrow, and the levels' depths err with it. The edges' error also passes into the formation energies of charged states, and of those with a shallow or localised carrier.", "The chemical potentials rest on energies at 0 K in r²SCAN, by our DFT code, of the elements, the host and any competing phases, each relaxed within its symmetry and searched for lower magnetic states in small cells. Those phases were picked from lists of known and predicted crystals by earlier calculations and learned potentials' estimates, so one may have been missed. Unmeasured cells that seem to be only the host with a little of the guest weren't counted."], "on HSE06": ["Our DFT code then relaxed the perfect cell and nine of the defect's structures in HSE06, on the same lattice. The perfect cell's atoms hardly moved. The valence-band top is the perfect cell's highest level, moved by HSE06's step from its k-point to the true top, and the gap of 3.3 eV is HSE06's by our DFT code.", "The study in r²SCAN has these doubts. At a charge of +1, but for the move of the valence-band top to HSE06's, holes are bound hardly more deeply than in the perfect crystal, if at all, and may lie on the host. So that charge isn't counted. Whether a charge more positive than −1 is stable isn't known, since that turns on an energy that this method can't give. The hybrid started only from what was supplied, and from that study's structures and what those became in the other hybrid, so a level beside a charge of +1 isn't settled here either.", "At each structure's end our DFT code searched for a lower electronic state, with the net spin free. The atoms were held in that search, so it can miss a state that is lower only once they have moved. For the states that count it found none more than 0.03 eV lower.", "At a charge of +1 the defect was also relaxed from the structure and spin that it has in DD-RSH-CAM, which gave no clearly lower state that it holds tightly. At a charge of 0 the defect was also relaxed from the structure and spin that it has in DD-RSH-CAM, which gave a lower state than it had until then. Last, this hybrid relaxed the defect straight from each supplied structure. At +1 and 0 that gave the state that counts, whose gain on relaxing is from there.", "With r²SCAN, VASP also relaxed the states that are stable or nearly so in a larger supercell, of 130 atoms whose images lie 12.4 Å apart, and corrected them likewise. That changed their energies by +0.08 eV at +1, −0.03 eV at 0, −0.06 eV at −1, +0.01 eV at −2 and +0.09 eV at −3. HSE06 wasn't run in that cell, and its energies at those charges are given the same changes. Any other charge takes the change of the nearest one that was repeated. But the hybrid's state takes −0.12 eV at +1 and −0.16 eV at 0 instead, which is r²SCAN's change for another of its structures or spins.", "As the Fermi level rises through the gap, the defect's charge seems to go from +1 to −1, then −2, then −3. (+1/−1) isn't settled, and came out 0.61 eV above the valence-band top and 2.72 eV below the conduction-band bottom. It takes more than one electron at once, but there the charge 0 lies 0.01 eV higher, so near that a negative U isn't shown. (−1/−2) lies 1.16 eV above the valence-band top and 2.17 eV below the conduction-band bottom. (−2/−3) lies 3.23 eV above the valence-band top and 0.11 eV below the conduction-band bottom.", "Not all of that study's levels are settled.", "At a charge of −3, it has 6 O at 2.07 to 2.22 Å, where Ti had 6 O at 1.95 Å. At a charge of −2, with one unpaired electron and 77% of the atoms' spin on one Cu, it has 6 O at 1.98 to 2.12 Å, where Ti had 6 O at 1.95 Å. At a charge of −1, with two unpaired electrons and 54% of the atoms' spin on one Cu, it has 6 O at 1.99 Å, where Ti had 6 O at 1.95 Å. At a charge of +1, it has 5 O at 1.86 to 2.19 Å, where Ti had 6 O at 1.95 Å (of which 1 O is now 2.86 Å away), and one O atom has moved 1.4 Å away from the defect's site, and two O have formed a bond of 1.45 Å.", "The defect's own relaxation in HSE06 gained 0.58 eV at +1, 0.54 eV at 0, 0.04 eV at −1, 0.08 eV at −2 and 0.14 eV at −3.", "At a charge of −1 the defect can capture an electron from the conduction-band bottom, which frees 2.17 eV. The atoms then move, by 1.9 amu^½ Å in mass-weighted distance, and give 0.98 eV to phonons, so the emission peaks at 1.19 eV. Of that relaxation, 0.43 eV is the correction for the cell's size, mostly for the ions' polarisation beyond it. The motion and its forces are only those within the cell. By the forces that set off that motion, the phonons' mean energy is 85 meV, and so the Huang–Rhys factor is 11. That makes the band 0.68 eV wide at half its height in the cold, and 0.71 eV at 300 K. The two states' parabolas cross 0.36 eV up, which is the classical barrier to capture without light. Any error in HSE06's gap passes into these energies. Stiff modes rule the phonons' mean energy, so the Huang–Rhys factor is a lower bound. This isn't the light of a transition within Cu's own d or f shells, which wasn't calculated. This hybrid's light, as it's calculated here, wasn't checked against measurement.", "Where Cu has a partly filled d or f shell, its levels are less sure, since its starting structures and spins come mostly from semilocal functionals, and a hybrid too can misplace such a shell. That near the conduction-band bottom, and at so high a charge, (−2/−3) may not lie in the gap at all, given the error of the correction for the cell's size.", "In such a compound of Ti, HSE06's gap may be too wide as well as too narrow, and the levels' depths err with it."], "on DD-RSH-CAM": ["Our DFT code then relaxed the perfect cell and nine of the defect's structures in DD-RSH-CAM, on the same lattice. The perfect cell's atoms hardly moved. The valence-band top is the perfect cell's highest level, moved by DD-RSH-CAM's step from its k-point to the true top, and the gap of 4.3 eV is DD-RSH-CAM's by our DFT code. DD-RSH-CAM's share of exact exchange falls from 100% at short range to 18% at long range, which is the inverse of the crystal's electronic permittivity, and is half way between at 0.3 Å. Where a band edge is made of d levels whose shell isn't full, DD-RSH-CAM's gap can be far too wide: by 1 to 3 eV in the monoxides from MnO to NiO (Liu et al., 2020, J. Phys.: Condens. Matter 32, 015502). In our tests it is 0.7 eV too wide in TiO₂, whose shell is empty, and in LiCoO₂, whose cobalt has no moment, it is 6.5 eV where HSE06 gives 4.2.", "The study in r²SCAN has these doubts. At a charge of +1, but for the move of the valence-band top to HSE06's, holes are bound hardly more deeply than in the perfect crystal, if at all, and may lie on the host. So that charge isn't counted. Whether a charge more positive than −1 is stable isn't known, since that turns on an energy that this method can't give. The hybrid started only from what was supplied, and from that study's structures and what those became in the other hybrid, so a level beside a charge of +1 isn't settled here either.", "At each structure's end our DFT code searched for a lower electronic state, with the net spin free. The atoms were held in that search, so it can miss a state that is lower only once they have moved. At a charge of +1 the state that counts is that search's, with opposed moments and no net spin, and lies 0.93 eV below the state with no net spin from which the search began, which is part of its gain on relaxing.", "At a charge of +1 the defect was also relaxed from the structure and spin that it has in HSE06, which gave no clearly lower state that it holds tightly. At a charge of 0 the defect was also relaxed from the structure and spin that it has in HSE06, which gave no clearly lower state that it holds tightly. Last, this hybrid relaxed the defect straight from each supplied structure. At +1 and 0 that gave the state that counts, whose gain on relaxing is from there.", "With r²SCAN, VASP also relaxed the states that are stable or nearly so in a larger supercell, of 130 atoms whose images lie 12.4 Å apart, and corrected them likewise. That changed their energies by +0.08 eV at +1, −0.03 eV at 0, −0.06 eV at −1, +0.01 eV at −2 and +0.09 eV at −3. DD-RSH-CAM wasn't run in that cell, and its energies at those charges are given the same changes. Any other charge takes the change of the nearest one that was repeated. But the hybrid's state takes −0.12 eV at +1 and −0.16 eV at 0 instead, which is r²SCAN's change for another of its structures or spins.", "As the Fermi level rises through the gap, the defect's charge seems to go from +1 to 0, then −2. (+1/0) isn't settled, and came out 0.89 eV above the valence-band top and 3.38 eV below the conduction-band bottom. (0/−2) lies 1.36 eV above the valence-band top and 2.91 eV below the conduction-band bottom. It takes more than one electron at once, but there the charge −1 lies 0.07 eV higher, so near that a negative U isn't shown.", "That puts (+1/−1) 2.74 eV, (−1/−2) 1.52 eV and (−2/−3) 0.31 eV below HSE06's conduction-band bottom. Not all of that study's levels are settled.", "At a charge of −2, with one unpaired electron and 87% of the atoms' spin on one Cu, it has 6 O at 2.00 to 2.12 Å, where Ti had 6 O at 1.95 Å. At a charge of 0, with one unpaired electron and 84% of the atoms' spin on one Cu, it has 5 O at 1.99 to 2.10 Å, where Ti had 6 O at 1.95 Å (of which 1 O is now 2.91 Å away), and one O atom has moved 1.4 Å away from the defect's site, and two O have formed a bond of 1.44 Å. At a charge of +1, it has 5 O at 1.94 to 2.10 Å, where Ti had 6 O at 1.95 Å (of which 1 O is now 2.91 Å away), and one O atom has moved 1.4 Å away from the defect's site, and two O have formed a bond of 1.44 Å.", "The defect's own relaxation in DD-RSH-CAM gained 1.58 eV at +1, 0.63 eV at 0, 0.11 eV at −1, 0.18 eV at −2 and 0.33 eV at −3.", "The following capture's numbers are only for information, and aren't settled, since one of its two states isn't counted as stable. At a charge of 0 the defect can capture an electron from the conduction-band bottom, which frees 2.83 eV. Its luminescence isn't settled, since with the atoms held the charge of −1 didn't stay on the defect, so these numbers are only for information. The atoms then move, by 7.2 amu^½ Å in mass-weighted distance, and give 3.31 eV to phonons, which is more than that, so it gives off no light. Of that relaxation, 0.10 eV is the correction for the cell's size, mostly for the ions' polarisation beyond it. The motion and its forces are only those within the cell. Any error in DD-RSH-CAM's gap passes into these energies. So this capture's relaxation may include a step from one well to another, which one pair of parabolas doesn't describe, and no phonon energy, Huang–Rhys factor, barrier or width is given. This capture is at the level (0/−1), 1.44 eV above the valence-band top and 2.83 eV below the conduction-band bottom. That isn't among the levels above, since the state at a charge of −1 misses being stable by 0.07 eV where it comes nearest. In that state, with two unpaired electrons and 67% of the atoms' spin on one Cu, it has 6 O at 1.97 Å, where Ti had 6 O at 1.95 Å.", "Where Cu has a partly filled d or f shell, its levels are less sure, since its starting structures and spins come mostly from semilocal functionals, and a hybrid too can misplace such a shell.", "The search can miss holes that are trapped on separate anions, and the hybrid was given a further start for them only where its notes say so, on one choice of atoms. So a state with several holes may lie lower than any here, by some tenths of an eV or more, which would move or add levels on the valence band's side."]}, "run_times": ["HSE06 single point, with a search for lower states, in our DFT code, 2 runs (60 atoms): 207 to 1,219 s each on 8 vCPUs (AMD EPYC, Intel Xeon).", "HSE06 relaxation, with a search for lower states, in our DFT code, 12 runs (60 atoms): 83 to 2,114 s each on 8 vCPUs (AMD EPYC, Intel Xeon).", "HSE06 band edges of the host in our DFT code (5 atoms): 6 s on 16 vCPUs (AMD EPYC).", "DD-RSH-CAM single point, with a search for lower states, in our DFT code, 2 runs (60 atoms): 386 to 3,002 s each on 8 vCPUs (AMD EPYC, Intel Xeon).", "DD-RSH-CAM relaxation, with a search for lower states, in our DFT code, 12 runs (60 atoms): 120 to 11,058 s each on 8 vCPUs (AMD EPYC, Intel Xeon).", "DD-RSH-CAM band edges of the host in our DFT code (5 atoms): 7 s on 16 vCPUs (AMD EPYC).", "HSE06 single point of a reference in our DFT code, 2 runs (1 to 2 atoms): 37 to 38 s each on 8 vCPUs (AMD EPYC).", "r²SCAN single point, with a search for lower states, in our DFT code, 5 runs (60 atoms): 43 to 131 s each on 8 vCPUs (AMD EPYC, Intel Xeon).", "r²SCAN single point of a reference in our DFT code, 2 runs (1 to 2 atoms): 4 to 6 s each on 8 vCPUs (AMD EPYC).", "G₀W₀ of the host in our DFT code (5 atoms): 16 s on 16 vCPUs (Intel Xeon).", "G₀W₀ of a doped supercell in our DFT code (60 atoms): 29 s on 16 vCPUs (Intel Xeon)."]}